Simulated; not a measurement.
{"step": "Co(acac)2* → Co(acac)* + acac*", "covered_by": "Co*, 32 in the cell, or 20.5 a nm²", "abbreviations": {"acac": "acetylacetonate, C5H7O2"}, "face": "CoSi(100)", "about": "Part of a network of reactions for the thermal atomic layer deposition of CoSi on itself. The slab was cut from the crystal at rev-vdW-DF2's lattice (a = 4.419 Å), and is 7.5 Å thick, with its lowest 50% of atoms held and Co and Si outermost. In rev-vdW-DF2 it had the lowest surface energy, by only 1 to 3%, of 29 endings of 6 low-index faces that aren't polar, each in its smallest cell, at chemical potentials midway between those of the film's equilibria with its two neighbouring solids. In rev-vdW-DF2's tests of this slab with Cl, CO and an adatom, a finer k-mesh than the energies' moved an energy of adsorption by up to 0.008 eV (0.5%), a wider cell (where the site was the same) by 0.005 eV (0.3%), and more held layers by 0.01 eV (0.7%), where the percentages are of those energies' mean size. The clean slab has no moment in rev-vdW-DF2, but r²SCAN+rVV10 has a magnetic state that is 20 meV an atom lower, which isn't used.", "method": "Plane-wave PAW DFT in our DFT code. rev-vdW-DF2 made the structures and vibrations, from starts that learned potentials proposed, and r²SCAN+rVV10, optB88-vdW and RPBE are single points on those structures. optB88-vdW is close kin to rev-vdW-DF2, so their agreement shows little. RPBE has no dispersion, so it binds large fragments too weakly, to the slab and to each other. A star marks what is adsorbed. Energies are electronic, with no zero-point energy unless they say so. PET-MAD ran with D3 dispersion. The slab is Co64Si64, with its lowest 64 atoms held, in a cell of 1.56 nm² by 27.5 Å, with a dipole correction. Its k-mesh is 2×2 shifted for structures and 2×2 shifted for energies, which are extrapolated from a Gaussian smearing of 0.2 eV. Each energy had a search for lower electronic states. rev-vdW-DF2's also tested for a magnet, and the other methods have spin only where it found one. In a bond or a structure the slab's atoms are marked (s) and the layer's (l), and z is from the slab's highest atom under the layer alone. Atoms count as bonded within 1.22 times the sum of their covalent radii plus 0.1 Å, and hollows of different stacking aren't told apart. Wavenumbers are with the slab held still, so by the reduced mass the stretch of a bond to one of its atoms is too low, by up to about half where that atom is much the lighter. The layer is held still too, so the stretch of a heavy atom's bond to one of its light atoms can be several times too low. The layer serves as the surface. Its atoms stay near their places in the lowest arrangement found in which all touch the slab, and none of the slab's moves by over about 1.8 Å. Each energy is taken against that layer alone. Whatever the equation names is added to the whole layer. Whether such a layer would form, or last at a process's temperature, isn't tested here. Each reactant and product is at its lowest found, in a cell of its own with the whole layer.", "the_layer_alone_in_rev-vdW-DF2": {"copies_by_their_bonds": {"Co to 1 Co and 1 Si": 16, "Co to 2 Co and 3 Si": 8, "Co to 3 Co and 2 Si": 8}, "contacts_of_bonding_length_between_copies": {"Co–Co": 96}}, "search": "The learned potential PET-MAD began 32 scans, and refined the lowest. DFT tried 2 of its lowest paths, and a lower one may exist. Moves between sites are taken to be faster than the step.", "known_errors": ["Against 15 barriers of small molecules on Ru, Rh, Ir and NiAl, derived from measurements (three are those of functionals that match molecular beams, one of them RPBE), the mean absolute error was 0.41 eV (46% of the mean size) in rev-vdW-DF2, 0.50 (55%) in r²SCAN+rVV10, 0.35 (39%) in optB88-vdW and 0.16 (18%) in RPBE. On average rev-vdW-DF2 put the 7 from the gas 0.56 eV (77%) too low, the 5 splittings on the surface 0.29 eV (31%) too low and the 3 recombinations 0.28 eV (22%) too high. In rev-vdW-DF2, 29 differences between them of over 0.2 eV (0.87 on average) were 58% off, and 86% had the right sign. So rev-vdW-DF2 missed our pass mark (0.2 eV and 25%, with differences under 50% off and 85% right in sign). RPBE met it. Trends between faces are barely tested. No measured case had a halogen, a precursor or a large ligand, or was on Mo or a silicide.", "In all 26 whole reactions that were checked against tabulated enthalpies (of metal halides, carbonyls and RuO₄), all four methods put the way from the gaseous precursor to the film too far uphill, by a mean 1.6 to 1.9 eV a molecule (47% to 57% of the mean size). Their spread doesn't show this error, and how it's shared among the steps is unknown.", "That check is of clean faces. Among spectators only two values were checked, water's binding among O on Ru and CO's barrier to burning among O on Rh (with 0.44 of a layer, against the measured 0.5), and the mean absolute error was 0.18 eV (20% of the mean size) in rev-vdW-DF2, 0.33 (37%) in r²SCAN+rVV10, 0.18 (21%) in optB88-vdW and 0.27 (30%) in RPBE. These are too few for a pass.", "A lower arrangement may exist. A fragment that is no step's reactant has seldom had such a start.", "Of 161 random states and tops on covered faces, a search twice as long from another seed found one lower by over 0.1 eV for 29 (18%), by 1.12 eV at most, and only a higher one for 25. It found one for 1 of the 2 that had none.", "In 14 random cases with no spin in the narrower cells, VASP's r²SCAN+rVV10 gave the saddles' heights over their two ends within 0.008 eV of this program's on average (1.0% of their mean size), and 0.04 eV at worst."], "outcome": "On the lowest proposed path DFT couldn't converge this step's saddle, so the barrier is only an estimate, which may be too high or too low. The top is no stationary point: DFT relaxed it with its reacting coordinates held where PET-MAD's path was highest, and with springs on any other bond within the adsorbate that was about to part. Its distances from the slab were held too, as a first relaxation slid away from that point or was otherwise unsound. ", "top_above_the_reactants_eV": {"clean": {"optB88-vdW": 0.79, "RPBE": 0.57}}, "top_above_the_free_molecule_eV": {"clean": {"rev-vdW-DF2": -2.13, "optB88-vdW": -2.23, "RPBE": 0.34}}, "in_rev-vdW-DF2": {"apart": {"Co(acac)2*": "Co to 2 Co; C to 1 Co (×4); O to 2 Co; C to 2 Co; O to 1 Co (×2)"}, "at_the_top": {"bonds_to_the_slab_Å": {"Co1–Co(l)": [2.23, 2.32, 2.48, 2.53, 2.58], "C2–Co(l)": [2.22], "H4–Co(l)": [1.78], "C6–Co(l)": [2.06, 2.34, 2.36], "O7–Co(l)": [1.9], "C8–Co(l)": [2.09, 2.11], "C10–Co(l)": [1.96], "O15–Co(l)": [1.94], "C20–Co(l)": [1.95], "O21–Co(l)": [1.93, 2.03], "C22–Co(l)": [2.05, 2.3], "C24–Co(l)": [1.95], "O29–Co(l)": [1.91]}, "own_bonds_Å": {"C2–H4": 1.15, "C2–C6": 1.53, "Co1–O7": 2.01, "C6–O7": 1.37, "C6–C8": 1.49, "C8–C10": 1.48, "C10–C11": 1.51, "Co1–O15": 1.96, "C10–O15": 1.37, "C16–C20": 1.5, "C20–O21": 1.34, "C20–C22": 1.49, "C22–C24": 1.51, "C24–C25": 1.52, "C24–O29": 1.38}, "bader_charge_e": -1.86, "bader_charges_e": {"Co1": 0.64, "C2": -0.06, "C6": 0.41, "O7": -1.05, "C8": -0.19, "C10": 0.46, "C11": 0.03, "O15": -1.06, "C16": 0.03, "C20": 0.5, "O21": -1.05, "C22": -0.22, "C24": 0.42, "C25": 0.02, "O29": -1.02}, "work_function_eV": {"the_layer_alone": 5.01, "with_it": 4.07}, "moment_of_the_cell_μB": {"the_layer_alone": 54.99, "with_it": 51.46}, "wavenumbers_cm-1": "147i 75 88 103 115 124 138 155 167 170 188 203 213 214 222 239 243 253 282 283 304 316 320 332 358 361 382 454 456 485 495 519 537 572 580 621 627 736 760 799 820 889 913 914 962 968 972 991 993 1002 1015 1050 1053 1107 1109 1162 1169 1199 1242 1292 1303 1326 1333 1344 1345 1362 1407 1410 1414 1421 1421 1425 1550 2424 2735 2899 2910 2912 2921 2983 2985 2988 3006 3013 3019 3021 3026", "structure_Å": "Co1 0.00 0.00 3.26; C2 -4.11 0.33 4.36; H3 -4.74 1.21 4.53; H4 -4.74 -0.52 3.91; H5 -3.85 -0.14 5.33; C6 -2.78 0.64 3.65; O7 -1.86 -0.33 3.93; C8 -2.36 2.07 3.66; H9 -3.16 2.73 4.03; C10 -1.02 2.60 3.99; C11 -0.93 3.73 4.99; H12 -1.78 4.42 4.91; H13 0.00 4.29 4.83; H14 -0.91 3.31 6.01; O15 0.10 1.81 3.99; C16 4.60 -1.54 5.07; H17 5.34 -2.35 4.97; H18 4.03 -1.71 6.01; H19 5.13 -0.58 5.16; C20 3.67 -1.51 3.90; O21 3.04 -0.35 3.67; C22 3.12 -2.77 3.33; H23 3.75 -3.61 3.71; C24 1.69 -3.18 3.64; C25 1.49 -3.99 4.92; H26 2.22 -4.81 4.98; H27 1.62 -3.32 5.79; H28 0.47 -4.41 4.95; O29 0.66 -2.28 3.43; Co(l) 2.00 0.02 2.09; Co(l) 0.44 -1.78 1.60; Co(l) -2.04 -1.01 2.16; Co(l) -0.46 0.49 1.13; Co(l) 0.87 2.21 2.26; Co(l) -4.52 -0.05 2.21; Co(l) -2.75 1.36 1.71; Co(l) -1.41 3.17 2.15; Co(l) 4.29 -0.88 2.16; Co(l) 2.74 -2.64 1.32; Co(l) 4.97 -3.25 2.07; Co(l) 1.09 -4.18 2.08"}}, "notes": ["Each method takes the free molecule at its own lowest spin, with 1 unpaired electron in rev-vdW-DF2, but 3 in r²SCAN+rVV10. On the surface they all began from rev-vdW-DF2's spin, so one that favours another may bind it too weakly, by up to several tenths of an eV.", "On the clean face, the reactants are still whole on both sides of the saddle, so it only changes how they're bound."], "doubts": ["Some of these results are doubtful; see the notes after them."], "notes_on_the_results": {"doubts": ["Co(acac)2* has a moment, but r²SCAN+rVV10 would make the whole slab a magnet. So that method ran without spin, and its energy includes rev-vdW-DF2's change with spin, of -5.52 eV.", "Co(acac)2* has a moment in RPBE that differs from rev-vdW-DF2's by over 2 μB, so that energy may include the slab's own magnetism.", "The top has a moment, but r²SCAN+rVV10 would make the whole slab a magnet. So that method ran without spin, and its energy includes rev-vdW-DF2's change with spin, of -5.00 eV.", "The top has a moment in RPBE that differs from rev-vdW-DF2's by over 2 μB, so that energy may include the slab's own magnetism.", "The layer alone has a moment, but r²SCAN+rVV10 would make the whole slab a magnet. So that method ran without spin, and its energy includes rev-vdW-DF2's change with spin, of -6.51 eV.", "The clean face's top has a force of 0.52 eV/Å in the run that gave its energy.", "The clean face's top has a moment, but r²SCAN+rVV10 would make the whole slab a magnet. So that method ran without spin, and its energy includes rev-vdW-DF2's change with spin, of -0.28 eV."]}, "run_times": ["a search for a fragment's layers with the learned potential PET-MAD (165 atoms): 9,446 s on 16 vCPUs (AMD EPYC).", "anneals by molecular dynamics, and relaxations with a learned potential, and not DFT (160 atoms): 124 s on one shared H100.", "relaxations with a learned potential, and not DFT (160 atoms): 2 s on one shared H100.", "rev-vdW-DF2 relaxation of a slab in our DFT code, 4 runs (160 atoms): 483 to 549 s each on 16 vCPUs (AMD EPYC).", "rev-vdW-DF2 single point on a slab in our DFT code, with a search for lower electronic states, 6 runs (160 to 189 atoms): 83 to 1,492 s each on 16 vCPUs (AMD EPYC, Intel Xeon).", "a search for a fragment's poses with the learned potential PET-MAD (189 atoms): 5,916 s on 16 vCPUs (Intel Xeon).", "a search for a step's saddles with the learned potential PET-MAD (189 atoms): 4,304 s on 16 vCPUs (AMD EPYC).", "rev-vdW-DF2 search for a saddle and its ends in our DFT code, with the learned potential PET-MAD choosing the steps (189 atoms): 38,222 s on 16 vCPUs (Intel Xeon).", "r²SCAN+rVV10 single point on a slab in our DFT code, with a search for lower electronic states, 2 runs (160 to 189 atoms): 435 to 471 s each on 16 vCPUs (Intel Xeon).", "optB88-vdW single point on a slab in our DFT code, with a search for lower electronic states, 2 runs (160 to 189 atoms): 608 to 1,927 s each on 16 vCPUs (AMD EPYC, Intel Xeon).", "RPBE single point on a slab in our DFT code, with a search for lower electronic states, 2 runs (160 to 189 atoms): 1,016 to 2,051 s each on 16 vCPUs (AMD EPYC, Intel Xeon).", "rev-vdW-DF2 relaxation of a held top in our DFT code, with the learned potential PET-MAD choosing the steps (189 atoms): 745 s on 16 vCPUs (Intel Xeon).", "rev-vdW-DF2 force constants of an adsorbate by finite differences in our DFT code, 5 runs (189 atoms): 2,427 to 3,290 s each on 16 vCPUs (AMD EPYC, Intel Xeon)."]}